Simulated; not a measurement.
{"formula": "Cu2InGaO4", "space_group": "P-3m1", "property": "Seebeck coefficient against doping and temperature", "of": {"carriers": "holes"}, "method": {"name": "Boltzmann equation at a constant relaxation time, on r²SCAN's bands with spin–orbit coupling", "program": "The DFT code and BoltzTraP2 26.3.1", "known_error": "In our tests on 18 doped crystals with gaps under 1 eV in r²SCAN, it missed 76 measured coefficients by 24 μV/K in the median, and nine in ten by under 100. Our checks add no k-points between the lines that a note describes, so a value can occasionally be off by several times what they show, above all where many bands cross near an edge, as in a supercell."}, "notes": ["Each mass is that of one parabolic band with as many holes and the same conductivity or Seebeck coefficient. Those are of the holes alone, and count the undoped crystal's own among them.", "The values without an axis are for grains of all orientations side by side.", "While one sign of carrier conducts, the coefficient depends on how the relaxation time changes with energy, and not on its length. The second set of values has scattering in proportion to the density of states, which in doped crystals missed measurements by more, nearly always falling short, and sometimes had the wrong sign.", "Doping only moves the Fermi level in the static crystal's bands, which is crude at 10²¹ per cm³. Phonon drag and polarons are left out, and whether the crystal can be so doped or so heated isn't calculated.", "The remaining notes are on the crystal's structure and ground state.", "r²SCAN binds monovalent Cu in oxides too weakly against divalent Cu and the metal, by about 0.1 eV for each Cu atom in our test against measurement. So it makes Cu₂O unstable against CuO and Cu, though the real one is stable.", "r²SCAN puts Cu's and Ag's filled d levels too high, so such a compound's gap is typically 0.8 to 1.5 eV too narrow, and can close."], "caution": "Some of these results are doubtful; see the notes after them.", "structure": {"cell": {"a": 3.132, "c": 11.548}, "sites": [["Cu", "2d", "1/3", "2/3", 0.2584], ["In", "1a", 0, 0, 0], ["Ga", "1b", 0, 0, 0.5], ["O", "2d", "1/3", "2/3", 0.0992], ["O", "2d", "1/3", "2/3", 0.4177]], "relaxed_in": "r²SCAN", "starting_structure": "a calculated one from the Open Quantum Materials Database"}, "values": {"net_doping_per_cm3": [1e+18, 1e+19, 1e+20, 1e+21], "seebeck_coefficient_microvolt_per_K": {"300 K": [829, 631, 432, 232], "600 K": [756, 669, 472, 271], "900 K": [-189, 405, 484, 287]}, "seebeck_coefficient_with_scattering_by_density_of_states_microvolt_per_K": {"300 K": [843, 644, 446, 249], "600 K": [-516, 622, 501, 301], "900 K": [-426, -450, 364, 319]}, "seebeck_coefficient_by_axis_microvolt_per_K": {"a": {"300 K": [833, 634, 436, 234], "600 K": [788, 672, 474, 273], "900 K": [-110, 471, 487, 289]}, "c": {"300 K": [800, 602, 404, 208], "600 K": [463, 636, 442, 241], "900 K": [-403, null, 437, 253]}}, "conductivity_over_relaxation_time_1e18_per_ohm_m_s": {"300 K": [0.009, 0.09, 0.9, 9.4], "600 K": [0.011, 0.1, 1.0, 11], "900 K": [0.14, 0.15, 1.1, 11]}, "conductivity_over_relaxation_time_by_axis_1e18_per_ohm_m_s": {"a": {"300 K": [0.012, 0.12, 1.2, 13], "600 K": [0.015, 0.14, 1.4, 15], "900 K": [0.16, 0.19, 1.5, 15]}, "c": {"300 K": [0.0027, 0.027, 0.27, 2.7], "600 K": [0.0033, 0.025, 0.25, 2.5], "900 K": [0.12, 0.055, 0.23, 2.2]}}, "undoped_seebeck_coefficient_microvolt_per_K": {"600 K": -405, "900 K": -252}, "undoped_seebeck_coefficient_with_scattering_by_density_of_states_microvolt_per_K": {"600 K": -626, "900 K": -412}, "undoped_seebeck_coefficient_by_axis_microvolt_per_K": {"a": {"600 K": -323, "900 K": -189}, "c": {"600 K": -602, "900 K": -409}}, "undoped_conductivity_over_relaxation_time_1e18_per_ohm_m_s": {"600 K": 0.0075, "900 K": 0.16}, "undoped_conductivity_over_relaxation_time_by_axis_1e18_per_ohm_m_s": {"a": {"600 K": 0.008, "900 K": 0.17}, "c": {"600 K": 0.0066, "900 K": 0.14}}, "undoped_carriers_of_each_sign_per_cm3": {"600 K": 1.1e+17, "900 K": 2.5e+18}, "fermi_level_below_the_valence_band_top_eV": {"300 K": [-0.18, -0.12, -0.06, 0.0], "600 K": [-0.41, -0.29, -0.17, -0.04], "900 K": [-0.56, -0.46, -0.29, -0.1]}, "conductivity_mass_in_electron_masses": {"300 K": [3.1, 3.1, 3.1, 3.0], "600 K": [2.7, 2.7, 2.7, 2.7], "900 K": [2.6, 2.6, 2.6, 2.6]}, "seebeck_mass_in_electron_masses": {"300 K": [13, 13, 13, 13], "600 K": [9.1, 9.1, 9.1, 8.7], "900 K": [6.9, 6.9, 6.9, 6.6]}, "highest_power_factor_over_relaxation_time_1e10_W_per_m_K2_s": {"300 K": 51, "600 K": 77, "900 K": 90}, "doping_at_that_power_factor_per_cm3": {"300 K": 1e+21, "600 K": 1e+21, "900 K": 1e+21}, "seebeck_coefficient_at_that_power_factor_microvolt_per_K": {"300 K": 232, "600 K": 271, "900 K": 287}, "gap_of_these_bands_eV": 0.8}, "ground_state": {"method": "r²SCAN", "program": "dft", "energy_above_hull_meV_per_atom": 66, "magnetic_order": "none"}, "notes_on_the_results": {"notes": ["The undoped crystal's own electrons and holes change the coefficient by 10 μV/K or more up to 10¹⁸ per cm³ at 600 K and up to 10¹⁹ at 900 K, and the second set's often at heavier doping and lower temperature too. Those values, of which some even have their sign reversed, hang on the gap, and on giving electrons and holes the same relaxation time. r²SCAN usually makes a gap too narrow. HSE06 gives these bands a gap of 1.86 eV.", "The bands have a gap of 0.80 eV, against a gap of 0.80 eV without spin–orbit coupling.", "Within 0.3 eV of their top, the valence bands have maxima at H (2 valleys, shared by 2 bands). Valleys with a barrier of under 15 meV between them count as one. Where two bands cross, the interpolation can make the crossing look like a valley.", "The sums count the calculated bands' states within 1.2 eV of the band edges, with BoltzTraP2's limit on the Fermi function's argument (fd._FD_XMAX) set to 60. For the second set, our script finds the mean squared velocity at each energy in bins of 0.005 meV, on up to eight randomly shifted k-meshes.", "BoltzTraP2 interpolated the bands from 515 k-points that symmetry leaves distinct, and misses further points near the edges by about 1 meV. The crystal's lattice planes lie up to 11.5 Å apart, so each k-point near a band edge was put on a line of 16 across the zone, at right angles to those planes. As a check, the sums were repeated with lines of half as many, and with a Fourier series that is smoother from one line to the next, each time with other random shifts. That changes the given tables of Seebeck coefficients and conductivities by 3% or less, with a coefficient's size taken as at least 86 μV/K and at most 500. Any that it changes by over 5%, or doesn't give, is null, as is an axis's coefficient wherever its conductivity is. So is any mass or power factor that rests on one, or itself changes by over 10%, or whose best doping isn't settled.", "The undoped values hang on the gap, and the coefficient above all on the assumption that electrons and holes have the same relaxation time. At 300 K so few carriers cross the gap that they aren't given.", "The highest power factor is sought among the dopings of 10¹⁷ to 10²¹ per cm³ that give the coefficient the carriers' own sign, and leave the Fermi level within 0.5 eV of the gap. At 300, 600 and 900 K it is still rising at one of those limits."]}, "run_times": {"this_property": ["r²SCAN+SOC single point with band energies, 2 runs (8 atoms, 225 k-points): 10 s (bands at 69 k-points) and 17 s (bands at 152 k-points) on 16 vCPUs (AMD EPYC).", "r²SCAN+SOC single point with band energies, 2 runs (8 atoms, 225 k-points, bands at 170 k-points): 40 to 73 s each on 4 vCPUs (Intel Xeon).", "BoltzTraP2, band interpolation and Boltzmann transport, 3 runs (8 atoms, 8 bands): from 14 s (263 irreducible k-points) to 22 s (515 irreducible k-points) on 4 vCPUs (AMD EPYC), summing to 57 s.", "BoltzTraP2, band interpolation and search for valleys (8 atoms, 8 bands, 181 irreducible k-points): 3 s on 4 vCPUs (AMD EPYC).", "Together these used 19 vCPU-minutes."]}}